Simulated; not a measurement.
{"material": "amorphous Sc₀.₆Mg₀.₄O₁.₃ on GaN", "family": "amorphous insulators on GaN and silicon carbide", "design": {"channel": "GaN", "host": "Sc", "guest": "Mg", "share": 0.4, "nitrogen": 0}, "what": "one cell of amorphous Sc₀.₆Mg₀.₄O₁.₃", "formula": "Mg20Sc30O65", "method": "Quenched from the melt with the learned potential PET-MAD, which also gave the vibrations, and relaxed with its cell in r²SCAN (our DFT code). The gap with vibrations is from one snapshot, so its difference from the gap at rest is noisy. A gap is at Γ. It passes over one filled level for every 20 anions, and up to as many empty ones that are spread over fewer than ten atoms. The optical permittivity is from r²SCAN in VASP.", "check_against_measurements": {"summary": "Barriers for holes were compared with 18 photoemission values from three groups, mostly of simple oxides on GaN. A change of insulator within one group's values was 0.63 eV off, against 1.03 eV for predicting no change, but among the metal oxides alone it was hardly better than predicting no change. Barriers for electrons failed the same check (1.6 eV off, no better than no change), and oxynitrides, the interface's own dipole and the other properties are unchecked.", "properties": {"barrier for holes": {"bar": "missed, with an error in a change of 0.63 eV, where 0.5 was allowed and predicting no change gives 1.03", "least_change_taken_as_resolved": "0.65 eV"}}, "failed": {"barrier for electrons": "an error in a change of 1.63 eV, against a bar of 0.50 and 1.60 for predicting no change"}}, "known_limit": "Against 12 measured cases on GaN and SiC, ten of this method's conduction edges were within about 0.8 eV, as often high as low. MgO's was about 3 eV too low, and that of an oxide of Al and Ti 1.5 eV too high. So a change in the barrier for electrons between insulators was no better than predicting none.", "caveats": ["By our own rule, a cell is partly crystallised if its cations' strongest Bragg peak is over half a perfect crystal's. Glassy ones have 0.15 to 0.4 of it, and some lie between.", "The hybrid's gaps of these glasses can miss those of real films by about 2 eV either way. Silica's is 9.9 eV against a measured 8.9 (Afanas'ev and Stesmans, 2000), and MgO's barriers on GaN are 2.3 eV for holes and 0.1 for electrons, against a measured 1.2 and 2.8 (Supardan and colleagues, 2019)."], "quench_ps": 14.4, "partly_crystallised": false, "density_g_cm3": 3.429, "optical_permittivity_zz": 3.684, "gap_ev": {"r2scan": 4.406, "hse06": 5.507, "dielectric_dependent_pbe0": 6.456, "dielectric_dependent_pbe0_with_vibrations": 6.192}, "cations": {"Mg": {"anions_around": 4.9, "median_bond_angstrom": 2.044}, "Sc": {"anions_around": 5.733, "median_bond_angstrom": 2.097}}, "largest_force_left_ev_angstrom": 0.029, "structure_from_learned_potential": {"lattice_angstrom": [[11.173, 0.0, 0.0], [0.0, 11.173, 0.0], [0.0, 0.0, 11.173]], "sites_fractional": [["Mg", 0.6435, 0.478, 0.3221], ["O", 0.5868, 0.9888, 0.9459], ["O", 0.842, 0.2377, 0.0462], ["O", 0.6754, 0.1337, 0.7685], ["O", 0.8908, 0.9532, 0.3531], ["O", 0.759, 0.8471, 0.8059], ["Mg", 0.8951, 0.1208, 0.2925], ["Mg", 0.4065, 0.1925, 0.3465], ["O", 0.5911, 0.2303, 0.0524], ["Sc", 0.4571, 0.4315, 0.4971], ["O", 0.7236, 0.3494, 0.8586], ["O", 0.1813, 0.9303, 0.2859], ["Sc", 0.1279, 0.2652, 0.195], ["Sc", 0.1977, 0.9384, 0.8974], ["Sc", 0.2775, 0.9955, 0.1423], ["O", 0.6784, 0.4728, 0.132], ["O", 0.9658, 0.7324, 0.211], ["Sc", 0.6117, 0.9588, 0.7611], ["Sc", 0.245, 0.2382, 0.8865], ["O", 0.6957, 0.8802, 0.1756], ["Sc", 0.6722, 0.2306, 0.4266], ["Mg", 0.6649, 0.4778, 0.6731], ["O", 0.0339, 0.2236, 0.3489], ["O", 0.0067, 0.5113, 0.4125], ["Mg", 0.0837, 0.8522, 0.6559], ["Mg", 0.5429, 0.385, 0.9463], ["O", 0.2114, 0.6492, 0.3329], ["O", 0.8313, 0.1792, 0.5237], ["O", 0.2806, 0.0875, 0.9836], ["O", 0.8344, 0.7374, 0.5053], ["O", 0.4335, 0.2458, 0.8752], ["O", 0.0948, 0.2721, 0.0123], ["Sc", 0.0194, 0.9061, 0.2153], ["O", 0.0909, 0.903, 0.0494], ["Sc", 0.5387, 0.9504, 0.5051], ["Sc", 0.8684, 0.6742, 0.8267], ["O", 0.4364, 0.5174, 0.0291], ["O", 0.8456, 0.7085, 0.0003], ["O", 0.5886, 0.7311, 0.9856], ["Mg", 0.3454, 0.7581, 0.6658], ["Mg", 0.1245, 0.4603, 0.0118], ["O", 0.5301, 0.327, 0.3635], ["Sc", 0.2932, 0.0319, 0.6145], ["O", 0.535, 0.7954, 0.6914], ["O", 0.5242, 0.4868, 0.7886], ["O", 0.781, 0.3771, 0.3727], ["Sc", 0.3366, 0.4914, 0.7529], ["Mg", 0.9126, 0.9394, 0.8213], ["O", 0.152, 0.6321, 0.0523], ["O", 0.7201, 0.6281, 0.738], ["Mg", 0.8237, 0.5897, 0.1385], ["Mg", 0.1641, 0.0903, 0.3848], ["Sc", 0.018, 0.42, 0.7086], ["Sc", 0.7758, 0.8008, 0.3304], ["O", 0.3891, 0.3457, 0.6397], ["Mg", 0.2355, 0.3006, 0.564], ["O", 0.3816, 0.8479, 0.4982], ["O", 0.2645, 0.1604, 0.2372], ["Sc", 0.9414, 0.3316, 0.4552], ["Sc", 0.1863, 0.5608, 0.496], ["Mg", 0.0258, 0.7436, 0.0105], ["O", 0.058, 0.0548, 0.8571], ["Sc", 0.0687, 0.5783, 0.2318], ["O", 0.8578, 0.4331, 0.6121], ["O", 0.6242, 0.5492, 0.5062], ["O", 0.231, 0.4156, 0.8765], ["O", 0.382, 0.5985, 0.5643], ["O", 0.9425, 0.2654, 0.7937], ["O", 0.5462, 0.0854, 0.3942], ["O", 0.4851, 0.561, 0.3127], ["O", 0.9553, 0.9831, 0.6585], ["O", 0.4544, 0.0128, 0.1565], ["O", 0.1502, 0.9693, 0.5186], ["O", 0.1759, 0.475, 0.6512], ["O", 0.3588, 0.6616, 0.8197], ["Sc", 0.9825, 0.12, 0.0064], ["Sc", 0.2207, 0.8196, 0.4245], ["O", 0.6274, 0.3108, 0.6039], ["Sc", 0.7111, 0.1517, 0.9462], ["Sc", 0.5006, 0.6814, 0.447], ["Sc", 0.7319, 0.8577, 0.9994], ["O", 0.961, 0.5162, 0.8502], ["O", 0.7309, 0.1596, 0.2665], ["Sc", 0.5421, 0.608, 0.1288], ["Sc", 0.5498, 0.6639, 0.8207], ["O", 0.4723, 0.0497, 0.6606], ["O", 0.223, 0.1665, 0.7186], ["O", 0.4131, 0.7251, 0.154], ["O", 0.0591, 0.2825, 0.5853], ["O", 0.0131, 0.7898, 0.8235], ["O", 0.1848, 0.4347, 0.1877], ["O", 0.0172, 0.0879, 0.1737], ["O", 0.8365, 0.0112, 0.967], ["Mg", 0.3196, 0.5125, 0.2707], ["Mg", 0.715, 0.2991, 0.1605], ["O", 0.9552, 0.48, 0.1025], ["O", 0.6112, 0.8155, 0.4082], ["Sc", 0.0418, 0.1365, 0.6954], ["O", 0.6948, 0.9506, 0.5919], ["Mg", 0.6138, 0.029, 0.2364], ["O", 0.2899, 0.418, 0.4253], ["Mg", 0.8497, 0.9956, 0.5247], ["Mg", 0.7132, 0.7738, 0.6297], ["Sc", 0.7818, 0.2595, 0.6915], ["Mg", 0.4621, 0.1173, 0.0047], ["O", 0.2468, 0.8965, 0.7309], ["O", 0.7585, 0.6232, 0.3012], ["O", 0.3249, 0.8594, 0.9938], ["O", 0.1607, 0.7251, 0.5646], ["Mg", 0.4881, 0.863, 0.0659], ["Sc", 0.8797, 0.3823, 0.9479], ["O", 0.2987, 0.1559, 0.4799], ["Sc", 0.5021, 0.2237, 0.7107], ["Sc", 0.3186, 0.6744, 0.0068], ["Sc", 0.8298, 0.5677, 0.4639]]}, "structure_after_r2scan": {"lattice_angstrom": [[11.162, -0.052, 0.11], [-0.052, 11.139, -0.074], [0.11, -0.074, 11.198]], "sites_fractional": [["Mg", 0.6394, 0.4783, 0.338], ["O", 0.589, 0.9933, 0.9496], ["O", 0.8381, 0.2588, 0.0358], ["O", 0.6727, 0.1352, 0.7687], ["O", 0.89, 0.9522, 0.3525], ["O", 0.7601, 0.8513, 0.8113], ["Mg", 0.8956, 0.1158, 0.2883], ["Mg", 0.4119, 0.1835, 0.3447], ["O", 0.5907, 0.2397, 0.0543], ["Sc", 0.4583, 0.4271, 0.5055], ["O", 0.7129, 0.3587, 0.8426], ["O", 0.1758, 0.9281, 0.2834], ["Sc", 0.1327, 0.2559, 0.1956], ["Sc", 0.2008, 0.9392, 0.9006], ["Sc", 0.2818, 0.9902, 0.1433], ["O", 0.7011, 0.4799, 0.091], ["O", 0.9567, 0.73, 0.2246], ["Sc", 0.616, 0.9575, 0.7618], ["Sc", 0.2482, 0.2365, 0.8881], ["O", 0.6967, 0.8739, 0.1798], ["Sc", 0.6735, 0.2283, 0.425], ["Mg", 0.6634, 0.4742, 0.6802], ["O", 0.035, 0.214, 0.348], ["O", 0.0087, 0.5067, 0.411], ["Mg", 0.0838, 0.8524, 0.6552], ["Mg", 0.5399, 0.391, 0.9458], ["O", 0.2167, 0.6458, 0.3342], ["O", 0.8293, 0.1791, 0.5182], ["O", 0.2832, 0.0866, 0.9876], ["O", 0.8408, 0.7294, 0.5022], ["O", 0.4347, 0.2471, 0.8789], ["O", 0.1074, 0.2699, 0.0168], ["Sc", 0.0179, 0.9033, 0.2049], ["O", 0.0938, 0.8859, 0.0448], ["Sc", 0.5406, 0.9473, 0.5095], ["Sc", 0.8595, 0.6846, 0.8185], ["O", 0.4389, 0.5209, 0.0387], ["O", 0.8496, 0.7157, 0.9978], ["O", 0.5899, 0.735, 0.9811], ["Mg", 0.3414, 0.7574, 0.667], ["Mg", 0.1231, 0.4535, 0.0175], ["O", 0.5313, 0.3248, 0.3636], ["Sc", 0.2952, 0.0317, 0.615], ["O", 0.5302, 0.7991, 0.69], ["O", 0.5168, 0.491, 0.7888], ["O", 0.7812, 0.3771, 0.3683], ["Sc", 0.3298, 0.4947, 0.7533], ["Mg", 0.9163, 0.943, 0.825], ["O", 0.1569, 0.6287, 0.0547], ["O", 0.7136, 0.6333, 0.7304], ["Mg", 0.8336, 0.6087, 0.1435], ["Mg", 0.1663, 0.0872, 0.3879], ["Sc", 0.0111, 0.4156, 0.7173], ["Sc", 0.7829, 0.7953, 0.3337], ["O", 0.3862, 0.3443, 0.6457], ["Mg", 0.2361, 0.2981, 0.5657], ["O", 0.3823, 0.8443, 0.492], ["O", 0.2678, 0.1553, 0.2399], ["Sc", 0.9452, 0.3255, 0.456], ["Sc", 0.1843, 0.5572, 0.4978], ["Mg", 0.0325, 0.7301, 0.9908], ["O", 0.0619, 0.0551, 0.861], ["Sc", 0.0718, 0.5777, 0.233], ["O", 0.8586, 0.4292, 0.6099], ["O", 0.6178, 0.5461, 0.5092], ["O", 0.2268, 0.4148, 0.876], ["O", 0.3791, 0.5961, 0.5688], ["O", 0.938, 0.2545, 0.7877], ["O", 0.5529, 0.0797, 0.396], ["O", 0.4872, 0.559, 0.3077], ["O", 0.9544, 0.9842, 0.6599], ["O", 0.4581, 0.0165, 0.1606], ["O", 0.1519, 0.9678, 0.5199], ["O", 0.1681, 0.4763, 0.6546], ["O", 0.3544, 0.6646, 0.8249], ["Sc", 0.9765, 0.1421, 0.9972], ["Sc", 0.219, 0.8174, 0.4219], ["O", 0.6242, 0.3084, 0.6004], ["Sc", 0.7088, 0.1579, 0.9444], ["Sc", 0.4912, 0.6795, 0.4445], ["Sc", 0.7345, 0.8627, 0.0006], ["O", 0.9418, 0.5213, 0.8489], ["O", 0.7336, 0.1595, 0.2604], ["Sc", 0.5498, 0.6151, 0.1314], ["Sc", 0.5458, 0.6681, 0.8177], ["O", 0.4737, 0.0488, 0.6601], ["O", 0.2257, 0.1668, 0.7194], ["O", 0.4233, 0.7328, 0.1584], ["O", 0.0601, 0.2788, 0.5836], ["O", 0.0115, 0.789, 0.8149], ["O", 0.1831, 0.4299, 0.193], ["O", 0.0117, 0.0868, 0.1593], ["O", 0.8341, 0.0217, 0.9673], ["Mg", 0.3217, 0.5018, 0.2737], ["Mg", 0.7162, 0.303, 0.1633], ["O", 0.9589, 0.4924, 0.1044], ["O", 0.6194, 0.8021, 0.4276], ["Sc", 0.0448, 0.1346, 0.6965], ["O", 0.6979, 0.9488, 0.594], ["Mg", 0.6185, 0.026, 0.2362], ["O", 0.2919, 0.4158, 0.4301], ["Mg", 0.8521, 0.9969, 0.5255], ["Mg", 0.7005, 0.7652, 0.6074], ["Sc", 0.781, 0.2585, 0.6891], ["Mg", 0.463, 0.1227, 0.0102], ["O", 0.2459, 0.8974, 0.7315], ["O", 0.7499, 0.6166, 0.2995], ["O", 0.3287, 0.8605, 0.9978], ["O", 0.1626, 0.7248, 0.5637], ["Mg", 0.4924, 0.8677, 0.0633], ["Sc", 0.8359, 0.4228, 0.9659], ["O", 0.3029, 0.1534, 0.4802], ["Sc", 0.5023, 0.2232, 0.713], ["Sc", 0.3244, 0.6748, 0.0138], ["Sc", 0.8344, 0.5593, 0.4616]]}, "run_times": ["r²SCAN and HSE06 on the channel's crystal in our DFT code (4 atoms): 11 s on 16 vCPUs (Intel Xeon).", "melt, quench and vibrations of the glass with PET-MAD, 6 runs (115 atoms): 2,374 to 2,617 s each on 4 vCPUs (AMD EPYC).", "r²SCAN relaxation of the glass in our DFT code, 6 runs (115 atoms): 91 to 563 s each on 16 vCPUs (AMD EPYC, Intel Xeon).", "levels of the glass in our DFT code, once with HSE06 and twice with dielectric-dependent PBE0, 6 runs (115 atoms): 310 to 725 s each on 16 vCPUs (AMD EPYC, Intel Xeon).", "melt and quench of the insulator on the channel with PET-MAD, 10 runs (292 atoms): 1,221 to 3,760 s each on 16 vCPUs (AMD EPYC).", "r²SCAN relaxation of the stack in our DFT code, 10 runs (382 atoms): 270 to 873 s each on 16 vCPUs (AMD EPYC, Intel Xeon)."]}